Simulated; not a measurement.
{"formula": "HfTaIr2", "space_group": "P4/mmm", "property": "orbital make-up of the electronic states", "method": {"name": "r²SCAN, with Löwdin's projections of the states", "program": "our DFT code", "known_error": "In our tests on 61 crystals, our DFT code and VASP agreed within 0.05 eV on a centre and 1 point on a share nine times in ten, but another choice of orbitals often changes a share by 10 to 60% of itself, and typically moves a centre by 0.1 eV, or by 0.3 for an early metal's d and 0.7 for a metal's p."}, "notes": ["Our DFT code projects the states on free atoms' orbitals, made orthogonal by Löwdin's method, and our own script averages over energy, so counts and shares are approximate.", "A shell's centre is the mean energy of the middle 80% of its filled states, over all its element's atoms, and its marks are the means around their 10% and 90% points. Its count includes its share of the bonds, so a formally empty shell has one too.", "Energies are from the Fermi level, and states are counted down to −12 eV, or −17 for Hf 5d and Ta 5d. A shell may have gaps between its marks, so its centre is a mean and needn't be a level. Weight in a distant band can pull a mark far out, and the centre too.", "Densities of states are of both spins, and are converged to about 5%, except beside narrow peaks and in dips. Those at the Fermi level are averaged over about 0.1 eV, so beside a steep edge they take in its tail.", "The rest of the states lies in shells that aren't named, such as most elements' outer s, or in no orbital, as between the atoms. Most metals' empty p shells aren't projected on, so their neighbours' counts and shares take in part of that weight.", "These states are calculated without spin–orbit coupling, which would split Hf 5d, Ir 5d and Ta 5d."], "values": {"filled_shells": {"Hf 5d": {"electrons_per_atom": 3.0, "centre_eV": -3.15, "lower_mark_eV": -5.7, "upper_mark_eV": -0.5}, "Ta 5d": {"electrons_per_atom": 3.9, "centre_eV": -3.22, "lower_mark_eV": -5.9, "upper_mark_eV": -0.4}, "Ir 5d": {"electrons_per_atom": 7.9, "centre_eV": -3.51, "lower_mark_eV": -5.5, "upper_mark_eV": -1.6}}, "states_at_the_fermi_level_per_eV_per_atom": 0.68, "mean_states_per_eV_per_atom_in_ranges_from_the_fermi_level": {"−1.5 to 0 eV": 0.63, "−0.3 to 0 eV": 0.74, "0 to 0.3 eV": 0.63, "0 to 1.5 eV": 0.72}, "shares_at_the_fermi_level_percent": {"Ta 5d": 39, "Ir 5d": 28, "Hf 5d": 23, "the rest": 11}, "states_at_the_fermi_level_per_eV_per_atom_of_its_element": {"Hf 5d": 0.61, "Ta 5d": 1.05, "Ir 5d": 0.38}}, "structure": {"cell": {"a": 2.969, "c": 7.503}, "sites": [["Hf", "1a", 0, 0, 0], ["Ta", "1b", 0, 0, 0.5], ["Ir", "2h", 0.5, 0.5, 0.2585]], "relaxed_in": "r²SCAN", "starting_structure": "a calculated one from the Alexandria database"}, "ground_state": {"method": "r²SCAN", "program": "our DFT code", "energy_above_hull_meV_per_atom": 90, "magnetic_order": "none"}, "notes_on_the_results": {"notes": ["Within 1.5 eV of the Fermi level the density of states, per eV and atom and averaged over about 0.1 eV, is highest (0.82) at +0.95 eV. Within 1.5 eV of the Fermi level it is lowest (0.50) at −0.95 eV."]}, "run_times": {"this_property": ["Our DFT code, r²SCAN single point with density of states (4 atoms, 720 k-points, 4,356-point k-mesh for the density of states): 29 s on 4 vCPUs (Intel Xeon)."]}}